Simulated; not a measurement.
{"formula": "V(BF4)2", "space_group": "C2/c", "property": "band gap and magnetic moments under pressure", "method": {"name": "r²SCAN+U (U = 1 eV on V), from cells of slightly less and more volume with the shape and atoms relaxed, at 0 K", "program": "dft", "known_error": "In our tests of r²SCAN on nine mostly stiff crystals without moments, the gap's dE/d ln V was on average 1.0 eV from the measured one and its dE/dP 7 meV per GPa, though a soft crystal's error per GPa can be many times that, and those tests say nothing of a magnet's slopes."}, "notes": ["The remaining notes are on the crystal's structure and ground state.", "In our tests on five chlorides and bromides, the gap in r²SCAN with a U was up to 1.5 eV too narrow. We have tested no fluoride, whose gap may be several eV too narrow.", "r²SCAN+U can choose the wrong magnetic order, or give one to a crystal that really has none."], "caution": "Some of these results are doubtful; see the notes after them.", "structure": {"cell": {"a": 9.981, "b": 7.797, "c": 9.245, "beta": 121.08}, "sites": [["V", "4e", 0, 0.1617, 0.25], ["B", "8f", 0.219, 0.0577, 0.6508], ["F", "8f", 0.1244, 0.1731, 0.5149], ["F", "8f", 0.1408, 0.0315, 0.7408], ["F", "8f", 0.1394, 0.3555, 0.2393], ["F", "8f", 0.2427, 0.0904, 0.0931]], "relaxed_in": "r²SCAN+U (U = 1 eV on V)", "starting_structure": "a guess, made by putting other elements into another crystal's structure, and relaxing or resizing it with learned potentials"}, "values": {"gap_slope_with_pressure_meV_per_GPa": null, "gap_slope_with_log_volume_eV": null, "least_direct_gap_slope_with_log_volume_eV": -1.01, "log_moment_slope_with_log_volume": -0.01, "hydrostatic_bulk_modulus_GPa": 7.7}, "ground_state": {"method": "r²SCAN+U", "program": "dft", "energy_above_hull_meV_per_atom": 0, "band_gap_eV": 3.96, "magnetic_order": "ferromagnetic", "kind_of_order_is_decided_in_this_method": false}, "notes_on_the_results": {"notes": ["With 2% less and more volume (steps of 0.02 in ln V), and the shape and atoms relaxed, in the same magnetic order, the pressure changes by +0.16 and −0.15 GPa, which is a bulk modulus of 7.7 GPa. Each 1% of volume changes a by −0.35%, b by 1.07% and c by −0.01%, and the angles too.", "The r²SCAN+U gap changes by +10 meV when squeezed and by −20 meV when stretched. Those make no single slope, as the top of the valence bands moves to another k-point when squeezed. The squeezed side alone gives a dE/d ln V of −0.50 eV and the stretched side −1.01, and neither counts as a result.", "The least direct gap changes by +17 meV when squeezed and by −23 meV when stretched, so its dE/d ln V is −1.01 eV and its dE/dP is 130.5 meV per GPa.", "The integral of the spin density's size, which is 0.28 μB per atom, changes by +0.02% when squeezed and by −0.02% when stretched, so d ln m/d ln V is −0.01. The net moment doesn't change.", "The remaining notes are on the crystal's structure and ground state.", "The crystal's relaxation moved far from the starting structure.", "The magnetic order is undecided, since the lowest states are too close to rank with confidence.", "The gap depends on the order: in r²SCAN+U and on the same k-points, another state, with opposed spins and no net moment, has a gap that is 0.06 eV wider."]}, "run_times": {"this_property": ["r²SCAN+U relaxation in a fixed cell, 9 runs (22 atoms, 128 k-points, spin-polarised): from 18 s (1 step) to 79 s (5 steps) on 16 vCPUs (Intel Xeon), summing to 6.9 min.", "r²SCAN+U single point with band energies, 3 runs (22 atoms, 128 k-points, spin-polarised): from 31 s (bands at 48 k-points) to 43 s (bands at 47 k-points) on 16 vCPUs (Intel Xeon), summing to 1.9 min.", "Together these used 2.4 vCPU-hours."]}}